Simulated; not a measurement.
{"formula": "Cu3PdCl8", "space_group": "C2/m", "property": "Bader charges", "method": {"name": "r²SCAN+U+rVV10 (U = 3 eV on Cu), with Bader's analysis of the density", "program": "our DFT code", "known_error": "In our tests on over 100 crystals, our DFT code's and VASP's mean charges of an element differed by 0.01 e in the median, and by about 0.3 e at most, in perchlorates, where our DFT code's match a calculation with all the electrons."}, "notes": ["Sites are numbered by element in the order of the structure's list, and are given only where an element's atoms differ by 0.05 e or more.", "A Bader charge is not an oxidation state: in a salt it's usually smaller, and in an alloy it also counts how the atoms share the space.", "Our own script averages the atoms' charges, and gives any maximum of the density on a bond between two like atoms of a non-metal or metalloid to those atoms.", "The remaining notes are on the crystal's structure and ground state.", "In our tests on five chlorides and bromides, the gap in r²SCAN with a U was up to 1.5 eV too narrow.", "r²SCAN+U+rVV10 can choose the wrong magnetic order, or give one to a crystal that really has none.", "Where Cu is beyond divalent, the gap and the moments can be false: r²SCAN with a U gave both to LaCuO₃, whose films are paramagnetic metals (Wang et al., arXiv:2504.07369, 2025)."], "caution": "The crystal's structure or ground state is in some doubt; see the notes after the results.", "values": {"mean_charges_e": {"Cu": 1.0, "Pd": 0.71, "Cl": -0.46}, "charges_of_unlike_sites_e": {"Cl1": -0.5, "Cl2": -0.51, "Cl3": -0.43}, "mean_basin_volumes_Å3": {"Cu": 11.2, "Pd": 17.0, "Cl": 26.5}}, "structure": {"cell": {"a": 13.261, "b": 6.62, "c": 6.747, "beta": 117.4}, "sites": [["Cu", "2a", 0, 0, 0], ["Cu", "4f", 0.25, 0.25, 0.5], ["Pd", "2b", 0, 0.5, 0], ["Cl", "4i", 0.229, 0, 0.7088], ["Cl", "4i", 0.2526, 0, 0.2677], ["Cl", "8j", -0.0024, 0.2474, 0.2331]], "relaxed_in": "r²SCAN+U+rVV10 (U = 3 eV on Cu)", "starting_structure": "a calculated one from the Alexandria database"}, "ground_state": {"method": "r²SCAN+U+rVV10", "program": "our DFT code", "energy_above_hull_meV_per_atom": 15, "magnetic_order": "antiferromagnetic"}, "notes_on_the_results": {"notes": ["The remaining notes are on the crystal's structure and ground state.", "In its magnetic order, a distortion shifts atoms by up to 0.01 Å, which is averaged out in the structure that is given."]}, "run_times": {"this_property": ["Our DFT code, r²SCAN+U+rVV10 single point with Bader charges (24 atoms, 72 k-points, spin-polarised): 55 s on 16 vCPUs (AMD EPYC)."]}}